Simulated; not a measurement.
{"formula": "Ti2AgIn3", "space_group": "P4/mmm", "property": "magnetic moments under pressure", "method": {"name": "r²SCAN, from cells of slightly less and more volume with the shape and atoms relaxed, at 0 K", "program": "dft", "known_error": "In our tests of r²SCAN on three strongly magnetic metals, the net moment's fall with pressure was within 12% of the measured one in two of them, but three times too small in YFe₂, and in 29 crystals whose d ln m/d ln V was 1 or more, another meta-GGA found no magnetic order in half, and typically differed by a factor of two in the rest."}, "caution": "The crystal's structure or ground state is in some doubt; see the notes after the results.", "values": {"log_moment_slope_with_log_volume": 11.8, "hydrostatic_bulk_modulus_GPa": 87.3}, "structure": {"cell": {"a": 3.024, "c": 12.648}, "sites": [["Ti", "2g", 0, 0, 0.3339], ["Ag", "1a", 0, 0, 0], ["In", "1d", 0.5, 0.5, 0.5], ["In", "2h", 0.5, 0.5, 0.169]], "relaxed_in": "r²SCAN", "starting_structure": "a calculated one from the Alexandria database"}, "ground_state": {"method": "r²SCAN", "program": "dft", "energy_above_hull_meV_per_atom": 43, "magnetic_order": "antiferromagnetic", "kind_of_order_is_decided_in_this_method": false}, "notes_on_the_results": {"notes": ["With 2% less and more volume (steps of 0.02 in ln V), and the shape and atoms relaxed, in the same magnetic order, the pressure changes by +1.83 and −1.66 GPa, which is a bulk modulus of 87.3 GPa. Each 1% of volume changes a by 0.26% and c by 0.48%.", "The integral of the spin density's size, which is 0.25 μB per atom, changes by −26.41% when squeezed and by +20.73% when stretched, so d ln m/d ln V is 11.78.", "The remaining notes are on the crystal's structure and ground state.", "The magnetic order is undecided, since the lowest states are too close to rank with confidence. Only some starts reach its moments, and DFT often gives such a metal moments that the real one lacks, so this one's may not be real."]}, "run_times": {"this_property": ["r²SCAN relaxation in a fixed cell, 9 runs (12 atoms, 400 k-points, spin-polarised): from 18 s to 57 s (both of those: 3 steps) on 16 vCPUs (Intel Xeon), summing to 4.3 min."]}}